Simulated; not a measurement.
{"formula": "BaErCuS3", "space_group": "Cmcm", "property": "phonon spectrum", "method": {"name": "harmonic phonons by finite displacements in r²SCAN", "program": "Our DFT code for the forces and phonopy 4.13 for the interpolation, with our own scripts for the force constants and sums", "known_error": "In our tests of r²SCAN on insulators without moments, the highest optical frequency at Γ, without any longitudinal shift, was typically 1.3% from the measured one (91 crystals) and the entropy at 298 K 1.2% (62), with nine in ten within about 6 and 4%, but one soft polar mode was 30% too low."}, "notes": ["The force constants are from frozen waves at 6 distinct wavevectors, on a superlattice that is at least 7 Å across.", "The LO–TO splitting is from Born charges and ε∞ found by perturbation theory in our DFT code with r²SCAN.", "On a superlattice under 10 Å across the displacements may be off by 5% or more, since it has few of the long waves on which they rest.", "The sums over the modes are given whether or not the crystal survives to each temperature, and leave out anharmonicity and thermal expansion.", "The sums also lack the part of the 4f electrons that are held in the core.", "An instability between the calculated wavevectors could be missed, as could a weak one to a uniform strain.", "The Debye temperature is that of a Debye spectrum with the same mean frequency, and can lie far from the usual one, which rests on the sound waves.", "The dispersion's lines are in the reciprocal axes of the conventional cell, and run from Γ up to the wave that doubles the primitive cell. A point with * is interpolated, which is least sure for the lowest branches, and can make a real mode imaginary. At ζ = 0 the longitudinal modes have their shift for that direction. On a superlattice under 10 Å across, a low mode with * can be off by half or more, as one was in our test of HfVGe.", "Wavevectors q are in the reciprocal axes of the conventional cell. After ≡ comes the shortest equivalent one.", "Our tests of these vibrations against measurement had no crystal with a partly filled 4f shell in the core.", "The remaining notes are on the crystal's structure and ground state.", "Er is calculated as trivalent, with its 4f electrons held in the core, so their moment and levels are left out. Its PAW file is pslibrary's, regenerated with an added f projector that was set by agreement with VASP.", "r²SCAN puts Cu's and Ag's filled d levels too high, so such a compound's gap is typically 0.6 to 1.1 eV too narrow, and can close."], "caution": "The crystal's structure or ground state is in some doubt; see the notes after the results.", "values": {"has_imaginary_modes": false, "highest_frequency_cm-1": 324, "optical_frequencies_at_gamma_cm-1": [58, 64, 65, 72, 76, 79, 88, 89, 96, 105, 110, 111, 112, 117, 132, 185, 187, 200, 212, 215, 225, 227, 233, 235, 237, 237, 259, 263, 270, 277, 287, 294, 324], "frequencies_at_zone_boundary_cm-1": {"q = (1, 0, 0) ≡ (0, 1, 0)": [26, 49, 52, 59, 65, 70, 71, 72, 78, 84, 86, 90, 107, 108, 109, 113, 116, 146, 187, 190, 201, 210, 212, 221, 231, 232, 235, 238, 250, 256, 276, 278, 284, 292, 296, 322], "q = (0, 0, 1/2)": [31, 31, 39, 39, 66, 66, 76, 76, 89, 89, 92, 92, 104, 104, 113, 113, 124, 124, 185, 185, 214, 214, 219, 219, 236, 236, 242, 242, 248, 248, 274, 274, 285, 285, 321, 321], "q = (1, 0, 1/2) ≡ (0, 1, 1/2)": [46, 46, 59, 59, 71, 71, 72, 72, 84, 84, 91, 91, 93, 93, 108, 108, 133, 133, 188, 188, 211, 211, 220, 220, 228, 228, 236, 236, 253, 253, 278, 278, 283, 283, 316, 316], "q = (1/2, 1/2, 0)": [54, 56, 76, 78, 78, 79, 84, 98, 100, 101, 101, 103, 105, 106, 121, 124, 127, 145, 210, 211, 215, 224, 227, 233, 236, 237, 244, 252, 256, 259, 261, 271, 276, 280, 288, 318], "q = (1/2, 1/2, 1/2)": [55, 55, 77, 77, 81, 81, 99, 99, 100, 100, 102, 102, 103, 103, 119, 119, 136, 136, 212, 212, 215, 215, 230, 230, 242, 242, 245, 245, 256, 256, 262, 262, 284, 284, 304, 304]}, "dispersion_cm-1": {"(ζ, 0, 0)": {"ζ = 0": [0, 0, 0, 58, 64, 65, 72, 76, 79, 89, 89, 96, 105, 110, 111, 112, 117, 132, 187, 200, 212, 215, 225, 227, 233, 235, 236, 237, 259, 263, 270, 277, 277, 287, 294, 324], "ζ = 1/2*": [55, 55, 76, 78, 79, 79, 85, 97, 98, 101, 102, 103, 105, 111, 111, 124, 138, 140, 211, 211, 215, 224, 228, 233, 235, 237, 244, 253, 256, 258, 259, 271, 278, 281, 288, 318], "ζ = 1": [26, 49, 52, 59, 65, 70, 71, 72, 78, 84, 86, 90, 107, 108, 109, 113, 116, 146, 187, 190, 201, 210, 212, 221, 231, 232, 235, 238, 250, 256, 276, 278, 284, 292, 296, 322]}, "(0, ζ, 0)": {"ζ = 0": [0, 0, 0, 58, 64, 65, 72, 76, 79, 88, 89, 96, 106, 110, 111, 112, 132, 137, 185, 187, 200, 212, 215, 225, 233, 235, 237, 237, 259, 263, 270, 277, 287, 287, 294, 324], "ζ = 1/2*": [20, 33, 48, 54, 64, 65, 68, 71, 77, 85, 88, 100, 105, 108, 109, 114, 128, 140, 185, 188, 201, 211, 213, 223, 232, 235, 237, 242, 242, 264, 272, 279, 284, 290, 295, 323], "ζ = 1": [26, 49, 52, 59, 65, 70, 71, 72, 78, 84, 86, 90, 107, 108, 109, 113, 116, 146, 187, 190, 201, 210, 212, 221, 231, 232, 235, 238, 250, 256, 276, 278, 284, 292, 296, 322]}, "(0, 0, ζ)": {"ζ = 0": [0, 0, 0, 61, 64, 65, 72, 76, 79, 88, 89, 97, 105, 110, 111, 117, 121, 132, 185, 187, 212, 215, 221, 225, 227, 233, 235, 237, 259, 263, 267, 270, 277, 294, 316, 324], "ζ = 1/4*": [14, 21, 36, 52, 54, 72, 74, 78, 79, 88, 89, 100, 105, 106, 112, 116, 122, 129, 185, 186, 213, 214, 218, 223, 232, 235, 237, 239, 252, 257, 271, 275, 278, 291, 318, 323], "ζ = 1/2": [31, 31, 39, 39, 66, 66, 76, 76, 89, 89, 92, 92, 104, 104, 113, 113, 124, 124, 185, 185, 214, 214, 219, 219, 236, 236, 242, 242, 248, 248, 274, 274, 285, 285, 321, 321]}}, "density_of_states": {"bin_width_cm-1": 20, "percent_of_modes": [0, 1, 6, 9, 13, 15, 5, 0, 0, 1, 10, 13, 9, 7, 6, 3, 1]}, "mean_frequency_cm-1": 169, "mean_frequency_by_element_cm-1": {"Ba": 85, "Er": 107, "Cu": 117, "S": 236}, "debye_temperature_of_the_mean_frequency_K": 325, "widest_gap_cm-1": 39, "branch_groups": [{"branches": 18, "range_cm-1": [0, 146], "kinetic_energy_percent": {"Ba": 33, "Er": 30, "Cu": 29}}, {"branches": 18, "range_cm-1": [185, 324], "kinetic_energy_percent": {"S": 92}}], "zero_point_energy_meV_per_atom": 31.5, "vibrational_free_energy_meV_per_atom": {"50 K": 31, "100 K": 26, "200 K": 6, "298 K": -24, "600 K": -161, "1000 K": -402}, "vibrational_entropy_J_per_K_mol_atoms": {"50 K": 4.3, "100 K": 12.4, "200 K": 25.5, "298 K": 34.5, "600 K": 51.3, "1000 K": 63.9}, "isochoric_heat_capacity_J_per_K_mol_atoms": {"50 K": 7.9, "100 K": 15.6, "200 K": 21.6, "298 K": 23.3, "600 K": 24.5, "1000 K": 24.8}, "isochoric_specific_heat_at_298_K_J_per_g_K": 0.301, "mean_on_site_force_constant_N_per_m": {"Ba": 68, "Er": 138, "Cu": 62, "S": 111}, "rms_displacement_along_one_axis_at_298_K_Å": {"Ba": 0.105, "Er": 0.082, "Cu": 0.112, "S": 0.088}, "rms_displacement_along_one_axis_at_0_K_Å": {"Ba": 0.041, "Er": 0.034, "Cu": 0.051, "S": 0.05}, "rms_displacement_by_axis_at_298_K_Å": {"Ba": {"a": 0.084, "b": 0.096, "c": 0.13}, "Er": {"a": 0.078, "b": 0.09, "c": 0.077}, "Cu": {"a": 0.12, "b": 0.111, "c": 0.103}, "S": {"a": 0.084, "b": 0.09, "c": 0.089}}}, "structure": {"cell": {"a": 3.984, "b": 13.522, "c": 10.139}, "sites": [["Ba", "4c", 0, 0.256, 0.25], ["Er", "4a", 0, 0, 0], ["Cu", "4c", 0, 0.5322, 0.25], ["S", "4c", 0, 0.9351, 0.25], ["S", "8f", 0, 0.3696, 0.562]], "relaxed_in": "r²SCAN", "starting_structure": "a calculated one from the Materials Project"}, "ground_state": {"method": "r²SCAN", "program": "our DFT code", "energy_above_hull_meV_per_atom": 0, "magnetic_order_without_4f_moments": "none"}, "notes_on_the_results": {"notes": ["The optical frequencies at Γ are without the shift of the longitudinal modes, which takes none above the highest.", "The zone's boundary is listed only where a wave doubles the cell. The softest mode there has 41% of its kinetic energy on Er, 30% on Ba, 19% on S and 10% on Cu, and moves the atoms mostly along c.", "The remaining notes are on the crystal's structure and ground state.", "Learned potentials relaxed some other structures of this formula and put them higher, and DFT didn't calculate them, so one may still be lower."]}, "run_times": {"this_property": ["Our DFT code, r²SCAN single point (12 atoms, 96 k-points): 20 s on 4 vCPUs (AMD EPYC).", "Our DFT code, r²SCAN single point, 55 runs: from 11 s (12 atoms, 96 k-points) to 36 s (24 atoms, 48 k-points) on 16 vCPUs (AMD EPYC), summing to 23 min.", "Our DFT code, r²SCAN DFPT permittivity and Born charges with their ground state (12 atoms, 81 k-points, 160-point k-mesh for the field's response in a reduced basis, 336-point k-mesh for the sum of the electric susceptibility): 2.8 min on 16 vCPUs (AMD EPYC).", "phonopy, phonon spectrum and thermal properties from given force constants (12 atoms): 3 s on 4 vCPUs (AMD EPYC).", "phonopy, phonon density of states from given force constants (12 atoms): 3 s on 4 vCPUs (AMD EPYC).", "phonopy, phonon dispersion from given force constants (12 atoms): 2 s on 4 vCPUs (AMD EPYC).", "Together these used 6.9 vCPU-hours."]}}